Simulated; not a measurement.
{"formula": "Ba3Sc4O9", "space_group": "R-3m", "property": "point defect", "of": {"defect": "interstitial O"}, "method": {"name": "r²SCAN supercell at one k-point, searched from several starting structures in PBEsol, relaxed in VASP, given its energies by single points in our DFT code, corrected for its size, and set against HSE06's band edges", "program": "VASP 6.6.1 for the supercells' structures, with our DFT code for their energies, our DFT code for the band edges and the permittivity, and pydefect 0.10.1 for the correction", "known_error": "This sort of defect wasn't checked systematically, but donors' levels deeper than 0.1 eV were 0.4 eV from measured ones on average, and anion vacancies' 0.6 eV; formation energies were 0.5 eV off for Schottky and Frenkel pairs, nearly all in halides, and a like calculation of neutral oxygen vacancies was 0.8 eV off. All those tests but the oxygen vacancies' had VASP's energies for the supercells, and not our DFT code's. The cells weren't relaxed again in our DFT code, which would usually change the energies only slightly. A capture's relaxation and emission peak are more sensitive to that."}, "notes": ["Charges from +2 to −2 were calculated, in a supercell of 64 atoms whose images lie 10.4 Å apart. There, at one mean-value k-point, away from Γ, VASP relaxed 16 defect structures with PBEsol, and then, with r²SCAN, the best at each charge that the defect held. A relaxation stops, often at its first step in the second functional, once it is predicted to gain under 4 meV more in the first or 8 meV in the second, and that gain is counted. One that runs out of steps may have up to 50 meV left. The size correction (after Kumagai and Oba) uses a static permittivity of 24 to 31 by axis.", "Each charge's spin was chosen in PBEsol, at a k-point that splits degenerate levels, so a higher one may be the true one. Only its likeliest places were calculated, so a lower one may have been missed. Only the nearest neighbours are listed, so longer bonds may be left out. HSE06 often makes so wide a gap too narrow, by a few tenths of an eV or, in the widest, by over 2 eV, so levels may lie further from one edge or both than is given, and one just inside the true gap may be missed. The edges' error also passes into the formation energies of charged states, and of those with a shallow or localised carrier.", "The remaining notes are on the crystal's structure and ground state.", "The gap in r²SCAN is typically 20 to 30% too narrow, by our tests."], "caution": "Some of these results are doubtful; see the notes after them.", "structure": {"cell": {"a": 5.789, "c": 23.816}, "sites": [["Ba", "3a", 0, 0, 0], ["Ba", "6c", 0, 0, 0.4211], ["Sc", "6c", 0, 0, 0.1577], ["Sc", "6c", 0, 0, 0.2821], ["O", "9e", 0.5, 0, 0], ["O", "18h", 0.1614, 0.8386, 0.7769]], "relaxed_in": "r²SCAN", "starting_structure": "a calculated one, made by putting other elements into a structure from the Materials Project or the Crystallography Open Database and relaxing it with the learned potential PET-OMat"}, "values": {"host_band_gap_eV": 4.95, "stable_charges": [2, 0, -2], "further_charges_may_be_stable": true, "transition_levels": [{"charges": "+2/0", "above_valence_band_eV": null, "below_conduction_band_eV": null}, {"charges": "0/-2", "above_valence_band_eV": 1.76, "below_conduction_band_eV": 3.2}], "formation_energy_with_fermi_level_at_valence_band_top_eV": {"+2": 1.17, "0": 1.96, "-1": 3.73, "-2": 5.48}, "formation_energy_with_fermi_level_in_mid_gap_eV": 0.52, "growth_for_these_energies": {"favours_the_defect": "most", "chemical_potentials_from_elements_at_0_K_eV": {"O": -1.1}, "in_equilibrium_with": ["O₂ gas at 1000 K and 1 bar"]}, "opposite_growth": {"chemical_potentials_from_elements_at_0_K_eV": {"O": -5.91}, "in_equilibrium_with": ["elemental Ba", "solid BaSc₂O₄ from the Materials Project"], "adds_to_formation_energy_eV": 4.81}, "capture_of_a_carrier": {"charge_before": 0, "captures": "electron", "zero_phonon_line_eV": 3.18, "relaxation_energy_eV": null, "mean_phonon_energy_meV": null, "huang_rhys_factor": null, "classical_barrier_to_nonradiative_capture_eV": null, "emission_peak_if_radiative_eV": null, "emission_width_at_300_K_eV": null}}, "ground_state": {"method": "r²SCAN", "program": "our DFT code", "energy_above_hull_meV_per_atom": 0, "magnetic_order": "none"}, "notes_on_the_results": {"notes": ["Aligned by the mean electrostatic potential, HSE06's valence-band top lies 0.68 eV below r²SCAN's, and its conduction-band bottom 0.35 eV above r²SCAN's, whose gap is 3.92 eV with the supercell's settings. Unless it is said below, a deep level stays put while those edges move, so its depth changes by that edge's shift.", "The formation energies and levels are from single points in our DFT code with r²SCAN, at the same k-point, on the structures that VASP relaxed: the perfect cell's and the defect's at charges of +2, +1, 0, −1 and −2. The elements' energies are our DFT code's too, as the chemical potentials are. The structures, the spins, the orbitals that decide which states count and the relaxation that follows a capture are VASP's. So are r²SCAN's own gap and band edges above.", "The level (0/−2) takes more than one electron at once, but there the charge −1 lies 0.01 eV higher, so near that a negative U isn't shown. It isn't clear whether one of its orbitals shifts with a band edge from r²SCAN to HSE06, which leaves its donor level (between 4.24 and 4.55 eV below the conduction-band bottom) unsettled.", "At a charge of −2, it has 2 Sc at 2.09 Å, 2 Ba at 2.39 Å and 2 O at 2.50 to 2.53 Å. At a charge of 0, it has 1 O at 1.48 Å, and one O atom has moved 0.8 Å away from it. At a charge of +2, it has 2 O at 1.48 Å.", "From its element at 0 K, whatever else that would form, it costs 1.10 eV less.", "At a charge of 0 the defect can capture an electron from the conduction-band bottom, which frees 3.18 eV. The energy that the atoms then give to phonons is uncertain, since before they move the captured carrier may lie partly in a band, so it isn't given, and nor is what follows from it. Any error in HSE06's gap passes into these energies. This capture is at the level (0/−1), 1.77 eV above the valence-band top and 3.18 eV below the conduction-band bottom. That isn't among the levels above, since the state at a charge of −1 misses being stable by 0.01 eV where it comes nearest. In that state, with one unpaired electron and 87% of the atoms' spin on two O, it has 2 O at 2.13 to 2.48 Å, 2 Sc at 2.15 Å and 2 Ba at 2.44 to 2.49 Å.", "These numbers aren't settled, and are only for information. With the Fermi level at the valence-band top, the formation energy came out at 1.93 eV at a charge of +1. Counted from the valence-band top, the runs put the level (+2/0) at 0.40 eV.", "O₂ is taken as no richer than at 1000 K and 1 bar, and all else is at 0 K. With the Fermi level less than 2.21 eV below the conduction-band bottom its energy is below zero, so it would form until it had pushed the Fermi level back."]}, "run_times": {"this_property": ["Our DFT code, r²SCAN single point, 7 runs: from 5 s (16 atoms, 49 k-points) to 42 s (65 atoms, 1 k-point, spin-polarised, charged cell) on 4 vCPUs, summing to 2.9 min.", "Our DFT code, HSE06 single point with band energies (16 atoms, 25 k-points, bands at 4 k-points): 52 s on 16 vCPUs (AMD EPYC).", "Our DFT code, r²SCAN single point with band energies (16 atoms, 108 k-points, bands at 4 k-points): 9 s on 4 vCPUs (AMD EPYC).", "Our DFT code, r²SCAN DFPT Γ-point phonons, permittivity and Born charges with their ground state (16 atoms, 49 k-points, further k-points of its own for the field's response): 27 s on 16 vCPUs (AMD EPYC).", "pydefect, finite-size charge corrections, 19 runs: 2 to 4 s each on 4 vCPUs, summing to 49 s.", "Its runs, timed or not, include those on the perfect crystal, and any on an element, but not those behind its hull of competing phases."]}}